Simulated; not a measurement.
{"material": "LaTe on AlGaN₂(10-10)", "family": "contacts to nitride semiconductors", "design": {"semiconductor": "AlGaN2", "face": "(10-10)", "contact": "LaTe"}, "name": "LaTe on AlGaN₂(10-10)", "semiconductor": "AlGaN2", "semiconductor_face": "(10-10)", "contact": "LaTe", "contact_structure": "relaxed from COD 4344351", "contact_space_group": "Fm-3m", "spin": "none, so any magnetic order is left out", "terminating_element": null, "segregated_element": null, "method": "Periodic cells of alternating semiconductor and contact, each with two interfaces and its own orientation of the contact, which takes the strain. The learned potential PET-MAD chose each cell's endings and arrangement. Our DFT code then relaxed all but the semiconductor's middle in r²SCAN (PAW, 480 eV). A barrier joins r²SCAN's Fermi level to the bulk's HSE06 band edges through the electrostatic potential in that middle, with spin–orbit coupling in the valence edge. It is the named face's, and the interface energy is the mean of that face's and the opposite one's. The interface energy is against the bulk semiconductor and the strained contact, whose strain energy is the learned potential's, at the chemical potentials given, which are in the middle of any range that is left free, and against the pure element for any added atoms. That with no reservoir has each cell at the potentials that favour it least, of those that the two crystals allow with the difference between the two mixed elements held as given. A relaxation has settled once its forces are under 0.12 eV/Å and the next step promises under 0.03 eV, or once they are under 0.35 eV/Å and two steps have gained under 0.03 eV.", "check_against_measurements": {"summary": "This method failed its comparison with measurements on such contacts. Against published electron barriers of 13 contacts on GaN and AlN, it was 1.16 eV off (root mean square), though studies of n-type and p-type layers differ by more than that among themselves. Within one study, the difference between two contacts was 1.00 eV off, which is worse than the 0.42 eV of predicting none. AlGaN₂, BN, most compounds and interface energies are unchecked. That comparison came before the search was made to favour stoichiometric faces, and a rerun of most of its cases was still worse than predicting none. The calculated gaps of GaN and AlN are 3.15 and 5.61 eV, against a measured 3.43 (Liu et al., MRS Proceedings) and 6.02 (Physical Review B 82, 075208, 2010). So these values are this method's, and aren't known to be a real contact's.", "properties": {}}, "notes": ["with one cell, the barrier is that of the arrangement found, and another search could give a different one", "this face is nonpolar, but the ordered crystal's two sides differ, so the barrier is one side's, and is rough, as the potential's slope in the semiconductor's middle is followed in a straight line to the face", "every interface is clean and at 0 K; the search lets the outer 3 to 4 Å of each crystal mix, which for a reactive metal can take up most or all of the contact, as that may be only 11 Å thick", "the search is short and can miss the lowest arrangement, and the barriers have no image lowering or band bending", "the k-mesh is shifted to leave out the zone's centre, so states at a band's very edge aren't sampled; a negative barrier means that the Fermi level lies in the band, and its size is rough", "VASP supplied the band edges' small steps from the k-mesh to the true extrema, and the spin–orbit shift", "the two mixed elements' chemical potentials differ as the energies of formation of AlN and GaN do, or as nearly as the contact allows", "in choosing the cells, any more or less N than a stoichiometric face has was priced at whichever end of the semiconductor's range of chemical potentials favours it least", "AlGaN₂ is an ordered crystal, which stands for the alloy with equal parts"], "electron_barrier_eV": 1.43, "hole_barrier_eV": 2.75, "hse06_band_gap_eV": 4.18, "interface_energy_J_per_m2": 0.87, "interface_energy_with_no_reservoir_J_per_m2": 1.03, "values_are": "means over the cells", "cells_without_a_result": 0, "barrier_standard_error_eV": 0.27, "barrier_standard_error_is": "from the 0.27 eV by which such a contact's cells usually scatter", "chemical_potentials_against_the_elements_eV": {"Al": -2.6, "Ga": -0.65, "N": -0.65, "La": -1.84, "Te": -1.84}, "cells": [{"contact_face": "(100)", "contact_strains_percent": [4.6, -3.1], "area_angstrom2": 64.1, "formula": "Al34Ga35La15N71Te15", "electron_barrier_eV": 1.43, "hole_barrier_eV": 2.75, "interface_energy_J_per_m2": 0.87, "rough_electron_barrier_at_the_opposite_face_eV": 2.78, "k_mesh": [4, 4, 1], "largest_force_eV_per_angstrom": 0.075, "relaxation_settled": true, "thickest_mixed_layer_angstrom": 0.0, "contact_atoms": 30, "contact_atoms_over_3.6_angstrom_from_the_semiconductors": 18, "structure_from_the_learned_potential": {"lattice_angstrom": [[-6.291, 0.0, 0.0], [-3.145, -10.195, 0.0], [-0.66, -1.908, 41.11]], "species": ["Te", "Te", "Te", "La", "La", "La", "N", "N", "N", "Al", "Al", "N", "N", "Ga", "Ga", "Ga", "Ga", "N", "N", "N", "N", "Al", "Al", "Al", "Al", "N", "N", "N", "Ga", "Ga", "N", "N", "N", "Ga", "Ga", "Al", "N", "Al", "N", "Al", "N", "Al", "N", "Ga", "N", "Ga", "N", "Ga", "N", "Ga", "N", "Al", "N", "Al", "N", "Al", "N", "Al", "N", "Ga", "N", "Ga", "N", "Ga", "N", "Ga", "N", "Al", "N", "Al", "N", "Al", "N", "Al", "N", "Ga", "N", "Ga", "N", "Ga", "N", "Ga", "N", "Al", "N", "Al", "N", "Al", "N", "Al", "N", "Ga", "N", "Ga", "N", "Ga", "N", "Ga", "N", "Al", "N", "Al", "N", "Al", "N", "Al", "N", "Ga", "N", "Ga", "N", "Ga", "N", "Ga", "N", "Al", "Al", "Al", "Al", "N", "N", "N", "N", "N", "N", "Ga", "Ga", "Ga", "N", "N", "Ga", "Al", "Al", "N", "N", "Al", "N", "Al", "N", "Ga", "Ga", "N", "N", "N", "N", "Ga", "La", "La", "La", "Te", "Te", "Te", "La", "La", "La", "Te", "Te", "Te", "La", "La", "La", "Te", "Te", "Te", "La", "La", "La", "Te", "Te", "Te"], "cartesian_positions_angstrom": [[-6.294, -7.11, -14.569], [-6.294, -0.164, -14.028], [-3.145, -3.941, -13.861], [-3.15, -7.176, -13.815], [-6.291, -9.692, -12.152], [-6.293, -4.643, -12.074], [-6.291, -7.326, -11.498], [-3.146, -6.954, -11.491], [-6.294, -2.129, -11.29], [-6.293, -0.306, -11.11], [-3.147, -5.155, -11.068], [-7.95, -9.648, -10.457], [-4.636, -9.648, -10.454], [-7.863, -7.656, -10.475], [-4.718, -7.657, -10.475], [-4.521, -2.514, -10.451], [-1.771, -2.514, -10.444], [-4.67, -4.499, -10.385], [-1.625, -4.498, -10.385], [-7.876, -6.988, -8.662], [-4.706, -6.988, -8.662], [-4.712, 0.008, -8.625], [-1.578, 0.01, -8.623], [-4.727, -5.084, -8.598], [-7.854, -5.085, -8.599], [-4.703, -1.88, -8.61], [-1.59, -1.879, -8.607], [-6.292, -9.594, -7.73], [-6.291, -2.547, -7.745], [-6.291, -7.639, -7.742], [-3.146, -9.614, -7.71], [-6.291, -4.516, -7.706], [-3.146, -4.52, -7.692], [-3.146, -7.659, -7.727], [-3.147, -2.551, -7.69], [-3.145, -5.093, -5.89], [-3.146, -6.988, -5.909], [-6.29, -5.085, -5.893], [-6.291, -6.983, -5.917], [-3.145, -10.192, -5.899], [-6.291, -1.892, -5.908], [-6.29, -10.178, -5.903], [-3.146, -1.878, -5.886], [-4.718, -7.645, -4.994], [-4.718, -9.611, -4.994], [-7.864, -7.645, -4.994], [-7.864, -9.611, -4.994], [-1.573, -2.548, -4.994], [-1.573, -4.514, -4.994], [-4.718, -2.548, -4.994], [-4.718, -4.514, -4.994], [-1.573, -5.086, -3.178], [-7.864, -6.978, -3.178], [-4.718, -5.086, -3.178], [-4.718, -6.978, -3.178], [-7.864, -10.184, -3.178], [-4.718, -1.881, -3.178], [-4.718, -10.184, -3.178], [-1.573, -1.881, -3.178], [-3.145, -7.645, -2.27], [-3.145, -9.611, -2.27], [-6.291, -7.645, -2.27], [-6.291, -9.611, -2.27], [-6.291, -2.548, -2.27], [-6.291, -4.514, -2.27], [-3.145, -2.548, -2.27], [-3.145, -4.514, -2.27], [-6.291, -5.086, -0.454], [-6.291, -6.978, -0.454], [-3.145, -5.086, -0.454], [-3.145, -6.978, -0.454], [-6.291, -10.184, -0.454], [-3.145, -1.881, -0.454], [-3.145, -10.184, -0.454], [-6.291, -1.881, -0.454], [-7.864, -7.645, 0.454], [-7.864, -9.611, 0.454], [-4.718, -7.645, 0.454], [-4.718, -9.611, 0.454], [-4.718, -2.548, 0.454], [-4.718, -4.514, 0.454], [-1.573, -2.548, 0.454], [-1.573, -4.514, 0.454], [-4.718, -5.086, 2.27], [-4.718, -6.978, 2.27], [-1.573, -5.086, 2.27], [-7.864, -6.978, 2.27], [-4.718, -10.184, 2.27], [-1.573, -1.881, 2.27], [-7.864, -10.184, 2.27], [-4.718, -1.881, 2.27], [-6.291, -7.645, 3.178], [-6.291, -9.611, 3.178], [-3.145, -7.645, 3.178], [-3.145, -9.611, 3.178], [-3.145, -2.548, 3.178], [-3.145, -4.514, 3.178], [-6.291, -2.548, 3.178], [-6.291, -4.514, 3.178], [-3.145, -5.086, 4.994], [-3.145, -6.978, 4.994], [-6.291, -5.086, 4.994], [-6.291, -6.978, 4.994], [-3.145, -10.184, 4.994], [-6.291, -1.881, 4.994], [-6.291, -10.184, 4.994], [-3.145, -1.881, 4.994], [-4.718, -7.646, 5.88], [-4.722, -9.606, 5.906], [-7.864, -7.648, 5.874], [-7.86, -9.608, 5.912], [-1.573, -2.549, 5.895], [-1.58, -4.513, 5.905], [-4.714, -2.544, 5.895], [-4.714, -4.511, 5.906], [-1.578, -0.012, 7.698], [-4.71, -5.069, 7.71], [-1.593, -5.07, 7.71], [-4.708, -0.001, 7.712], [-7.868, -6.972, 7.712], [-1.568, -1.898, 7.731], [-4.697, -1.886, 7.74], [-4.723, -6.972, 7.731], [-6.299, -4.512, 8.58], [-3.153, -9.612, 8.594], [-3.141, -7.661, 8.555], [-6.304, -7.67, 8.544], [-6.264, -2.548, 8.623], [-6.281, -9.612, 8.648], [-3.154, -4.523, 8.671], [-3.14, -2.555, 8.655], [-6.278, -5.056, 10.353], [-6.304, -0.046, 10.37], [-3.11, -6.983, 10.462], [-6.256, -1.899, 10.472], [-3.199, -5.077, 10.522], [-6.351, -6.978, 10.482], [-3.106, -0.004, 10.477], [-3.044, -1.869, 10.502], [-4.729, -7.674, 11.078], [-1.498, -2.67, 11.186], [-1.548, -4.565, 11.34], [-7.914, -9.726, 11.294], [-4.662, -9.54, 11.359], [-4.814, -4.593, 11.371], [-7.874, -7.874, 11.147], [-4.602, -2.429, 12.142], [-6.806, -5.348, 13.412], [-3.657, -9.316, 13.606], [-1.189, -2.22, 14.076], [-3.67, -6.025, 14.18], [-6.816, -8.558, 14.15], [-7.004, -2.259, 17.343], [-6.928, -9.088, 17.233], [-3.763, -5.708, 17.323], [-3.779, -9.139, 17.101], [-6.905, -5.588, 17.126], [-3.863, -2.307, 17.204], [-3.806, -2.175, 20.451], [-3.799, -9.085, 20.385], [-6.939, -5.755, 20.395], [-6.944, -9.052, 20.369], [-3.793, -5.661, 20.638], [-6.95, -2.302, 20.602], [-6.953, -2.253, 23.955], [-6.945, -9.106, 23.507], [-3.805, -5.682, 24.072], [-3.799, -9.05, 23.7], [-6.947, -5.637, 23.686], [-3.804, -2.334, 23.74]]}, "structure_relaxed_in_r2scan": {"lattice_angstrom": [[-6.291, 0.0, 0.0], [-3.145, -10.195, 0.0], [-0.701, -1.94, 41.1]], "species": ["Te", "Te", "Te", "La", "La", "La", "N", "N", "N", "Al", "Al", "N", "N", "Ga", "Ga", "Ga", "Ga", "N", "N", "N", "N", "Al", "Al", "Al", "Al", "N", "N", "N", "Ga", "Ga", "N", "N", "N", "Ga", "Ga", "Al", "N", "Al", "N", "Al", "N", "Al", "N", "Ga", "N", "Ga", "N", "Ga", "N", "Ga", "N", "Al", "N", "Al", "N", "Al", "N", "Al", "N", "Ga", "N", "Ga", "N", "Ga", "N", "Ga", "N", "Al", "N", "Al", "N", "Al", "N", "Al", "N", "Ga", "N", "Ga", "N", "Ga", "N", "Ga", "N", "Al", "N", "Al", "N", "Al", "N", "Al", "N", "Ga", "N", "Ga", "N", "Ga", "N", "Ga", "N", "Al", "N", "Al", "N", "Al", "N", "Al", "N", "Ga", "N", "Ga", "N", "Ga", "N", "Ga", "N", "Al", "Al", "Al", "Al", "N", "N", "N", "N", "N", "N", "Ga", "Ga", "Ga", "N", "N", "Ga", "Al", "Al", "N", "N", "Al", "N", "Al", "N", "Ga", "Ga", "N", "N", "N", "N", "Ga", "La", "La", "La", "Te", "Te", "Te", "La", "La", "La", "Te", "Te", "Te", "La", "La", "La", "Te", "Te", "Te", "La", "La", "La", "Te", "Te", "Te"], "cartesian_positions_angstrom": [[-6.286, -7.155, -14.559], [-6.295, -0.125, -14.057], [-3.146, -3.967, -13.878], [-3.142, -7.164, -13.83], [-6.291, -9.68, -12.15], [-6.291, -4.736, -12.053], [-6.292, -7.289, -11.463], [-3.146, -6.947, -11.501], [-6.291, -2.098, -11.305], [-6.292, -0.284, -11.135], [-3.146, -5.136, -11.104], [-7.953, -9.63, -10.453], [-4.63, -9.629, -10.453], [-7.871, -7.643, -10.47], [-4.712, -7.643, -10.471], [-4.535, -2.507, -10.459], [-1.756, -2.507, -10.458], [-4.663, -4.494, -10.381], [-1.628, -4.494, -10.382], [-7.878, -6.981, -8.649], [-4.704, -6.981, -8.649], [-4.713, 0.01, -8.634], [-1.579, 0.01, -8.634], [-4.726, -5.08, -8.603], [-7.856, -5.08, -8.603], [-4.702, -1.876, -8.602], [-1.589, -1.876, -8.602], [-6.291, -9.592, -7.73], [-6.291, -2.543, -7.747], [-6.291, -7.638, -7.743], [-3.146, -9.613, -7.707], [-6.291, -4.511, -7.703], [-3.145, -4.516, -7.687], [-3.146, -7.658, -7.722], [-3.146, -2.55, -7.695], [-3.145, -5.092, -5.895], [-3.146, -6.986, -5.9], [-6.291, -5.085, -5.9], [-6.291, -6.983, -5.911], [-3.145, -10.193, -5.905], [-6.291, -1.892, -5.902], [-6.291, -10.179, -5.91], [-3.145, -1.876, -5.88], [-4.718, -7.645, -4.994], [-4.718, -9.611, -4.994], [-7.864, -7.645, -4.994], [-7.864, -9.611, -4.994], [-1.573, -2.548, -4.994], [-1.573, -4.514, -4.994], [-4.718, -2.548, -4.994], [-4.718, -4.514, -4.994], [-1.573, -5.086, -3.178], [-7.864, -6.978, -3.178], [-4.718, -5.086, -3.178], [-4.718, -6.978, -3.178], [-7.864, -10.184, -3.178], [-4.718, -1.881, -3.178], [-4.718, -10.184, -3.178], [-1.573, -1.881, -3.178], [-3.145, -7.645, -2.27], [-3.145, -9.611, -2.27], [-6.291, -7.645, -2.27], [-6.291, -9.611, -2.27], [-6.291, -2.548, -2.27], [-6.291, -4.514, -2.27], [-3.145, -2.548, -2.27], [-3.145, -4.514, -2.27], [-6.291, -5.086, -0.454], [-6.291, -6.978, -0.454], [-3.145, -5.086, -0.454], [-3.145, -6.978, -0.454], [-6.291, -10.184, -0.454], [-3.145, -1.881, -0.454], [-3.145, -10.184, -0.454], [-6.291, -1.881, -0.454], [-7.864, -7.645, 0.454], [-7.864, -9.611, 0.454], [-4.718, -7.645, 0.454], [-4.718, -9.611, 0.454], [-4.718, -2.548, 0.454], [-4.718, -4.514, 0.454], [-1.573, -2.548, 0.454], [-1.573, -4.514, 0.454], [-4.718, -5.086, 2.27], [-4.718, -6.978, 2.27], [-1.573, -5.086, 2.27], [-7.864, -6.978, 2.27], [-4.718, -10.184, 2.27], [-1.573, -1.881, 2.27], [-7.864, -10.184, 2.27], [-4.718, -1.881, 2.27], [-6.291, -7.645, 3.178], [-6.291, -9.611, 3.178], [-3.145, -7.645, 3.178], [-3.145, -9.611, 3.178], [-3.145, -2.548, 3.178], [-3.145, -4.514, 3.178], [-6.291, -2.548, 3.178], [-6.291, -4.514, 3.178], [-3.145, -5.086, 4.994], [-3.145, -6.978, 4.994], [-6.291, -5.086, 4.994], [-6.291, -6.978, 4.994], [-3.145, -10.184, 4.994], [-6.291, -1.881, 4.994], [-6.291, -10.184, 4.994], [-3.145, -1.881, 4.994], [-4.72, -7.644, 5.894], [-4.722, -9.603, 5.899], [-7.863, -7.646, 5.886], [-7.86, -9.605, 5.906], [-1.574, -2.547, 5.903], [-1.578, -4.51, 5.896], [-4.714, -2.543, 5.905], [-4.715, -4.508, 5.9], [-1.578, -0.003, 7.702], [-4.71, -5.069, 7.71], [-1.594, -5.068, 7.707], [-4.707, 0.006, 7.718], [-7.868, -6.972, 7.713], [-1.567, -1.893, 7.724], [-4.695, -1.882, 7.738], [-4.728, -6.973, 7.733], [-6.3, -4.503, 8.562], [-3.152, -9.606, 8.578], [-3.14, -7.657, 8.584], [-6.313, -7.664, 8.587], [-6.267, -2.541, 8.638], [-6.28, -9.607, 8.639], [-3.152, -4.511, 8.646], [-3.137, -2.546, 8.674], [-6.28, -5.041, 10.347], [-6.297, -0.019, 10.376], [-3.118, -6.974, 10.436], [-6.262, -1.88, 10.456], [-3.194, -5.071, 10.504], [-6.361, -6.967, 10.487], [-3.11, 0.023, 10.492], [-3.03, -1.85, 10.495], [-4.734, -7.646, 11.1], [-1.486, -2.65, 11.23], [-1.55, -4.552, 11.304], [-7.909, -9.709, 11.27], [-4.655, -9.517, 11.345], [-4.803, -4.545, 11.314], [-7.893, -7.818, 11.316], [-4.596, -2.43, 12.144], [-6.882, -5.46, 13.383], [-3.606, -9.239, 13.597], [-1.192, -2.217, 14.018], [-3.725, -6.015, 14.142], [-6.748, -8.626, 14.18], [-7.065, -2.249, 17.322], [-7.009, -9.075, 17.279], [-3.86, -5.823, 17.304], [-3.843, -9.158, 17.046], [-6.998, -5.603, 17.124], [-3.929, -2.37, 17.177], [-3.88, -2.151, 20.452], [-3.861, -9.129, 20.332], [-6.996, -5.829, 20.423], [-6.998, -9.101, 20.392], [-3.851, -5.672, 20.629], [-7.028, -2.36, 20.566], [-7.01, -2.265, 23.903], [-7.003, -9.097, 23.514], [-3.857, -5.713, 24.02], [-3.853, -9.065, 23.668], [-7.0, -5.661, 23.744], [-3.868, -2.342, 23.762]]}}], "notes_on_the_results": {"notes": ["the search could add or remove atoms at the chemical potentials given, as if from a reservoir, and the interface energy includes what that gained; had the two crystals been their only source, with pure elements left over or the alloy's proportions shifted, the same cells would give 1.03 J/m², or less if those elements reacted in turn"]}, "run_times": ["structure search with the learned potential PET-MAD (170 atoms): 426 s on 16 vCPUs (Intel Xeon).", "r²SCAN relaxation in our DFT code (170 atoms): 290 s on 16 vCPUs (AMD EPYC).", "r²SCAN single point in our DFT code (170 atoms): 778 s on 16 vCPUs (AMD EPYC)."]}